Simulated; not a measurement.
{"formula": "Na2AgSnCl6", "space_group": "R3", "property": "orbital make-up of the electronic states", "method": {"name": "r²SCAN+rVV10, with Löwdin's projections of the states", "program": "our DFT code", "known_error": "In our tests on 61 crystals, our DFT code and VASP agreed within 0.05 eV on a centre and 1 point on a share nine times in ten, but another choice of orbitals often changes a share by 10 to 60% of itself, and typically moves a centre by 0.1 eV, or by 0.3 for an early metal's d and 0.7 for a metal's p."}, "notes": ["Our DFT code projects the states on free atoms' orbitals, made orthogonal by Löwdin's method, and our own script averages over energy, so counts and shares are approximate.", "A shell's centre is the mean energy of the middle 80% of its filled states, over all its element's atoms, and its marks are the means around their 10% and 90% points. Its count includes its share of the bonds, so a formally empty shell has one too.", "Energies are from the Fermi level, and states are counted down to −12 eV, or −17 for Sn 5s, Sn 5p and Cl 3p. A shell may have gaps between its marks, so its centre is a mean and needn't be a level. Weight in a distant band can pull a mark far out, and the centre too.", "Densities of states are of both spins, and are converged to about 5%, except beside narrow peaks and in dips. Those at the Fermi level are averaged over about 0.1 eV, so beside a steep edge they take in its tail.", "The rest of the states lies in shells that aren't named, such as most elements' outer s, or in no orbital, as between the atoms. Most metals' empty p shells aren't projected on, so their neighbours' counts and shares take in part of that weight.", "These states are calculated without spin–orbit coupling, which would split Sn 5p."], "caution": "The crystal's structure or ground state is in some doubt; see the notes after the results.", "structure": {"cell": {"a": 6.821, "c": 18.495}, "sites": [["Na", "3a", 0, 0, 0], ["Na", "3a", 0, 0, 0.4951], ["Ag", "3a", 0, 0, 0.1956], ["Sn", "3a", 0, 0, 0.6919], ["Cl", "9b", 0.0403, 0.352, 0.2696], ["Cl", "9b", 0.0422, 0.702, 0.7695]], "relaxed_in": "r²SCAN+rVV10", "starting_structure": "a calculated one from the Alexandria database"}, "values": {"filled_shells": {"Ag 4d": {"electrons_per_atom": 9.8, "centre_eV": -3.12, "lower_mark_eV": -4.7, "upper_mark_eV": -1.7}, "Sn 5s": {"electrons_per_atom": 1.6, "centre_eV": -6.16, "lower_mark_eV": -11.6, "upper_mark_eV": -0.2}, "Sn 5p": {"electrons_per_atom": 1.5, "centre_eV": null, "lower_mark_eV": null, "upper_mark_eV": -3.5}, "Cl 3p": {"electrons_per_atom": 5.5, "centre_eV": -3.69, "lower_mark_eV": -5.3, "upper_mark_eV": -2.4}}, "states_at_the_fermi_level_per_eV_per_atom": 0.29, "mean_states_per_eV_per_atom_in_ranges_from_the_fermi_level": {"−1.5 to 0 eV": 0.08, "−0.3 to 0 eV": 0.25, "0 to 0.3 eV": 0.31, "0 to 1.5 eV": 0.067}, "shares_at_the_fermi_level_percent": {"Cl 3p": 53, "Sn 5s": 36, "Ag 4d": 5, "Sn 5p": 1, "the rest": 5}, "states_at_the_fermi_level_per_eV_per_atom_of_its_element": {"Ag 4d": 0.16, "Sn 5s": 1.04, "Sn 5p": 0.015, "Cl 3p": 0.26}}, "ground_state": {"method": "r²SCAN+rVV10", "program": "our DFT code", "energy_above_hull_meV_per_atom": 67, "magnetic_order": "none"}, "notes_on_the_results": {"notes": ["Part of Sn 5p lies far down, among the s bands, which pull its lower mark down to −16.0 eV, and can pull its centre too, which comes out at −7.46 eV, so neither is given as a value.", "Within 1.5 eV of the Fermi level the density of states, per eV and atom and averaged over about 0.1 eV, is highest (0.59) at the lower end of that range. Within 1.5 eV of the Fermi level it is lowest (0.000) at the upper end of that range.", "The remaining notes are on the crystal's structure and ground state.", "In our runs, under 1% of the halogen-rich crystals that began from a measured structure were metals without moments. So the real crystal may distort, split its valences or take moments, and have a gap, though HSE06 seldom opened one in such a metal's own structure."]}, "run_times": {"this_property": ["Our DFT code, r²SCAN+rVV10 single point with density of states (10 atoms, 7×7×7 k-mesh, 12×12×12 k-mesh for the density of states): 65 s on 16 vCPUs (Intel Xeon)."]}}